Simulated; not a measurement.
{"formula": "C18H24N6NiS4", "space_group": "C2", "property": "effective masses", "method": {"name": "r²SCAN+rVV10 without spin–orbit coupling or phonons, as the bare bands' conductivity masses, averaged over each edge's carriers at 300 K", "program": "The DFT code and BoltzTraP2 26.3.1"}, "notes": ["A carrier's mass is the harmonic mean over directions.", "The distance to the next band is the least at one k-point, among the states within 0.1 eV of the edge.", "A density-of-states mass gives the effective density of states at 300 K, and can lie under the conductivity mass where a band isn't parabolic.", "Values are capped at 50 mₑ. A heavier mass is only rough, and the interpolation's noise can make it far too light.", "Coordinates of k are in the reciprocal axes of the conventional cell."], "caution": "Some of these results are doubtful; see the notes after them.", "values": {"electron_mass_mₑ": 12, "electron_masses_by_direction_mₑ": {"at 2° from a": 5.5, "along b": 25, "at 2° from the normal to the ab plane": 36}, "electron_density_of_states_mass_mₑ": 12, "effective_density_of_conduction_states_at_300_K_per_cm3": 9.8e+20, "conduction_bottom_at": "Γ", "distance_to_the_next_conduction_band_eV": 0.35, "hole_mass_mₑ": "over 50", "hole_masses_by_direction_mₑ": {"along a": 33, "along b": "over 50", "normal to the ab plane": "over 50"}, "hole_density_of_states_mass_mₑ": 14, "effective_density_of_valence_states_at_300_K_per_cm3": 1.4e+21, "valence_top_at": "zone-boundary point k = (0, 0, 0.5)", "distance_to_the_next_valence_band_eV": 0.25}, "structure": {"cell": {"a": 16.006, "b": 4.948, "c": 14.623, "beta": 114.02}, "sites": [["N", "4c", 0.0633, 0, 0.1406], ["N", "4c", 0.1324, 0.8157, 0.1791], ["N", "4c", 0.239, 0.5794, 0.1459], ["H", "4c", 0.0015, 0.5325, 0.7884], ["H", "4c", 0.007, 0.3672, 0.3609], ["H", "4c", 0.0463, 0.392, 0.9093], ["H", "4c", 0.0908, 0.293, 0.8215], ["H", "4c", 0.0922, 0.1846, 0.5429], ["H", "4c", 0.0967, 0.8323, 0.7484], ["H", "4c", 0.1363, 0.6432, 0.6714], ["H", "4c", 0.1838, 0.5875, 0.8023], ["H", "4c", 0.2038, 0.1082, 0.699], ["H", "4c", 0.2096, 0.7987, 0.5509], ["H", "4c", 0.2116, 0.359, 0.2524], ["H", "4c", 0.24, 0.0061, 0.9059], ["Ni", "2a", 0, 0.0078, 0], ["C", "4c", 0.0285, 0.3475, 0.8307], ["C", "4c", 0.0417, 0.1302, 0.206], ["C", "4c", 0.0571, 0.2063, 0.3812], ["C", "4c", 0.0824, 0.0774, 0.3119], ["C", "4c", 0.1034, 0.1092, 0.4793], ["C", "4c", 0.1572, 0.7415, 0.7442], ["C", "4c", 0.1644, 0.9077, 0.4853], ["C", "4c", 0.1693, 0.7552, 0.1161], ["C", "4c", 0.2297, 0.9508, 0.7563], ["S", "4c", 0.1332, 0.9083, 0.9989], ["S", "4c", 0.1656, 0.8351, 0.3716]], "relaxed_in": "r²SCAN+rVV10", "starting_structure": "a measured one from the Crystallography Open Database"}, "ground_state": {"method": "r²SCAN+rVV10", "program": "dft", "energy_above_hull_meV_per_atom": 217, "magnetic_order": "none"}, "notes_on_the_results": {"notes": ["The valence band comes within 0.02 eV of its top at Γ too.", "Holes, whose edge lies at the zone-boundary point k = (0, 0, 0.5): 32.9 mₑ along a, 71 along b and 1300 normal to the ab plane, with a harmonic mean of 66. Their band comes within 0.02 eV of that edge at Γ, where the gap counts as direct. Their density-of-states mass, with all bands and valleys, is 14.5 mₑ. At the edge's own wavevector, the next band lies 0.39 eV lower. Among the states within 0.1 eV of the edge, that vertical distance falls to about 0.25 eV.", "HSE06 puts the conduction bottom at zone-boundary point k = (0.5, 0.5, 0), so the electrons' masses may differ from these.", "HSE06 puts the valence top at zone-boundary point k = (1, 0, 0), so the holes' masses may differ from these.", "The gap of these bands, 1.56 eV, is well under HSE06's with spin–orbit coupling, 2.84, so their edges may be other states than the real ones, or have other shapes.", "The remaining notes are on the crystal's structure and ground state.", "In our tests on crystals of molecules, so narrow a gap in r²SCAN+rVV10 was typically 40 to 50% narrower than HSE06's."], "on_the_method": {"known_error": "We have no test on crystals of molecules or on bands as narrow as its electrons' and holes', whose masses depend strongly on the functional, and whose real carriers often hop as small polarons."}}, "run_times": {"this_property": ["r²SCAN+rVV10 single point with band energies, 4 runs (53 atoms, 25 k-points): from 17 s (bands at 36 k-points) to 2.3 min (bands at 320 k-points) on 16 vCPUs (AMD EPYC), summing to 5.3 min.", "BoltzTraP2, band interpolation and Boltzmann transport (53 atoms, 4 bands, 129 irreducible k-points): 2 s on 4 vCPUs (Intel Xeon).", "Together these used 85 vCPU-minutes."]}}